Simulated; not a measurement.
{"formula": "Cu2Ti3P6TeO24", "space_group": "R3", "property": "electric field gradients and quadrupole couplings", "method": {"name": "r²SCAN", "program": "dft", "known_error": "In our tests on 74 crystals, 83 quadrupole couplings of various elements lay typically 10% from the measured ones, and within 25% four times in five, though small ones can be far off."}, "notes": ["The gradients are for atoms at rest. Vzz is the tensor's principal value of largest size. A coupling is the size of eQVzz/h, for the isotope's tabulated quadrupole moment Q (Stone, IAEA, INDC(NDS)-0833, 2021). A site's number counts its element's sites in the structure's order.", "Spin–orbit coupling is left out, which can move the gradients at and beside Te. In our tests it moved some heavy elements' by next to nothing, and Bi's in Bi₂Se₃ by over half.", "The remaining notes are on the crystal's structure and ground state.", "r²SCAN binds monovalent Cu in oxides too weakly against divalent Cu and the metal, by about 0.1 eV for each Cu atom in our test against measurement. So it makes Cu₂O unstable against CuO and Cu, though the real one is stable.", "r²SCAN puts Cu's and Ag's filled d levels too high, so such a compound's gap is typically 0.8 to 1.5 eV too narrow, and can close."], "caution": "Some of these results are doubtful; see the notes after them.", "structure": {"cell": {"a": 8.662, "c": 21.148}, "sites": [["Cu", "3a", 0, 0, 0.0009], ["Cu", "3a", 0, 0, 0.4949], ["Ti", "3a", 0, 0, 0.1374], ["Ti", "3a", 0, 0, 0.3528], ["Ti", "3a", 0, 0, 0.6378], ["P", "9b", 0.0011, 0.2981, 0.7442], ["P", "9b", 0.0112, 0.72, 0.2465], ["Te", "3a", 0, 0, 0.8547], ["O", "9b", 0.0093, 0.816, 0.1858], ["O", "9b", 0.0032, 0.1871, 0.6882], ["O", "9b", 0.0287, 0.8332, 0.3038], ["O", "9b", -0.0029, 0.1765, 0.4097], ["O", "9b", 0.0363, 0.8297, 0.9221], ["O", "9b", 0.1331, 0.446, 0.4735], ["O", "9b", 0.1771, 0.4769, 0.7433], ["O", "9b", 0.1705, 0.6879, 0.2431]], "relaxed_in": "r²SCAN", "starting_structure": "a calculated one from the Materials Project"}, "values": {"sites": {"Cu1": {"Vzz_1e21_V_per_m2": 3.39, "asymmetry": 0.0, "Vzz_axis": "along c", "isotope": "63Cu", "quadrupole_coupling_size_MHz": 18.0, "highest_NQR_line_MHz": 9.0}, "Cu2": {"Vzz_1e21_V_per_m2": 2.15, "asymmetry": 0.0, "Vzz_axis": "along c", "isotope": "63Cu", "quadrupole_coupling_size_MHz": 11.5, "highest_NQR_line_MHz": 5.73}, "Ti1": {"Vzz_1e21_V_per_m2": -0.063, "asymmetry": 0.0, "isotope": "49Ti", "quadrupole_coupling_size_MHz": 0.376, "highest_NQR_line_MHz": 0.081}, "Ti2": {"Vzz_1e21_V_per_m2": 0.45, "asymmetry": 0.0, "isotope": "49Ti", "quadrupole_coupling_size_MHz": 2.7, "highest_NQR_line_MHz": 0.578}, "Ti3": {"Vzz_1e21_V_per_m2": -0.57, "asymmetry": 0.0, "isotope": "49Ti", "quadrupole_coupling_size_MHz": 3.43, "highest_NQR_line_MHz": 0.735}, "P1": {"Vzz_1e21_V_per_m2": 0.67, "asymmetry": 0.36}, "P2": {"Vzz_1e21_V_per_m2": -0.53, "asymmetry": 0.89}, "Te": {"Vzz_1e21_V_per_m2": -0.79, "asymmetry": 0.0}, "O1": {"Vzz_1e21_V_per_m2": 9.81, "asymmetry": 0.07, "isotope": "17O", "quadrupole_coupling_size_MHz": 6.07, "highest_NQR_line_MHz": 1.82}, "O2": {"Vzz_1e21_V_per_m2": 10.1, "asymmetry": 0.04, "isotope": "17O", "quadrupole_coupling_size_MHz": 6.24, "highest_NQR_line_MHz": 1.87}, "O3": {"Vzz_1e21_V_per_m2": 9.46, "asymmetry": 0.08, "isotope": "17O", "quadrupole_coupling_size_MHz": 5.86, "highest_NQR_line_MHz": 1.76}, "O4": {"Vzz_1e21_V_per_m2": 9.43, "asymmetry": 0.38, "isotope": "17O", "quadrupole_coupling_size_MHz": 5.84, "highest_NQR_line_MHz": 1.71}, "O5": {"Vzz_1e21_V_per_m2": 9.97, "asymmetry": 0.71, "isotope": "17O", "quadrupole_coupling_size_MHz": 6.17, "highest_NQR_line_MHz": 1.71}, "O6": {"Vzz_1e21_V_per_m2": 11.1, "asymmetry": 0.23, "isotope": "17O", "quadrupole_coupling_size_MHz": 6.85, "highest_NQR_line_MHz": 2.03}, "O7": {"Vzz_1e21_V_per_m2": 9.38, "asymmetry": 0.5, "isotope": "17O", "quadrupole_coupling_size_MHz": 5.8, "highest_NQR_line_MHz": 1.67}, "O8": {"Vzz_1e21_V_per_m2": 9.25, "asymmetry": 0.52, "isotope": "17O", "quadrupole_coupling_size_MHz": 5.73, "highest_NQR_line_MHz": 1.64}}}, "ground_state": {"method": "r²SCAN", "program": "dft", "energy_above_hull_meV_per_atom": 62, "magnetic_order": "none"}, "notes_on_the_results": {"notes": ["By Löwdin's projections, Cu1's d orbitals hold 9.83 electrons, and dxy + dx²−y² − (dxz + dyz)/2 − dz² is +0.11, with z along the axis of Vzz; Cu2's d orbitals hold 9.84 electrons, and dxy + dx²−y² − (dxz + dyz)/2 − dz² is +0.11, with z along the axis of Vzz. These counts move charge from anions to cations, so they compare only between sites with like neighbours, and to about 0.03 electron. A positive imbalance makes Vzz more positive, but uneven p orbitals, which aren't counted, often outweigh it.", "Where the asymmetry is near 1, Vzz's sign and axis say little."]}, "run_times": {"this_property": ["r²SCAN single point with electric field gradients (36 atoms, 98 k-points): 29 s on 16 vCPUs (AMD EPYC).", "r²SCAN single point (36 atoms, 98 k-points): 31 s on 16 vCPUs (AMD EPYC).", "Together these used 16 vCPU-minutes."]}}